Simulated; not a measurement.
{"formula": "KMgF3", "space_group": "Pm-3m", "property": "an insulator's onset of absorption, refractive index and limiting solar efficiency", "method": {"name": "an absorption spectrum, starting from the crystal as relaxed in r²SCAN", "program": "dft", "settings": {"gap": "own", "wavelength": 589, "thickness": 500}, "run_in": "r²SCAN", "by_quantity": ["optical gap: r²SCAN with independent particles and r²SCAN's gap, where absorption reaches 1 per μm; by direct transitions alone, 0.32 eV above the indirect gap", "birefringence: r²SCAN with independent particles and r²SCAN's gap, at 589 nm; in size", "birefringence: r²SCAN with independent particles and r²SCAN's gap, at long wavelengths; in size", "electronic permittivity: r²SCAN with independent particles and r²SCAN's gap", "refractive index: r²SCAN with independent particles and r²SCAN's gap, at 589 nm", "refractive index: r²SCAN with independent particles and r²SCAN's gap, at long wavelengths"], "in_general": "Direct transitions are summed as independent particles, usually on r²SCAN's bands, and all are moved by one shift, to the chosen method's least direct gap. Excitons, local fields, phonons and spin–orbit coupling are left out. Abbe numbers are typically a quarter too high, and absorption near the edge is often only half the measured. The DFT code gives the shifted dielectric function and the gap's transitions, from few k-points, since it interpolates by k·p theory. Our own scripts work out the absorption, indices, Kane energy and a film's limiting efficiency under NREL's ASTM G173 spectrum."}, "values": {"photon_energy_at_which_absorption_reaches_1_per_μm_in_eV": "8.62 (by direct transitions alone, 0.32 eV above the indirect gap)", "height_of_the_onset_of_absorption_above_the_band_gap_in_eV": 0.32, "Kane_energy_of_the_transition_across_the_least_direct_gap_in_eV": 8.85, "spread_of_the_onset_of_absorption_between_polarisations_in_eV": 0, "absorption_coefficient_at_589_nm_in_per_μm": 0, "limiting_solar_efficiency_of_a_film_500_nm_thick_in_%": 0, "refractive_index_at_589_nm": 1.44, "refractive_index_at_589_nm_if_that_lies_below_the_direct_gap": 1.44, "long-wave_refractive_index_by_independent_particles": 1.44, "electronic_permittivity_by_independent_particles": 2.06, "birefringence_at_589_nm": 0, "birefringence_at_589_nm_if_that_lies_below_the_direct_gap": 0, "long-wave_birefringence_by_independent_particles": 0, "Abbe_number": 105.5}, "structure": {"cell": {"a": 3.981}, "sites": [["K", "1a", 0, 0, 0], ["Mg", "1b", 0.5, 0.5, 0.5], ["F", "3c", 0, 0.5, 0.5]], "relaxed_in": "r²SCAN", "starting_structure": "a measured one from the Crystallography Open Database"}, "notes_on_the_results": {"notes": ["Optical spectrum by independent particles, in the DFT code with r²SCAN, without excitons, local fields, phonons or spin–orbit coupling. The least direct gap is the same as in r²SCAN, 8.61 eV. The band gap in r²SCAN is 8.30 eV, and without phonons nothing is absorbed between the two.", "The transition across r²SCAN's least direct gap, at Γ, is allowed: its Kane energy 2|p|²/m is 8.85 eV, as a mean over polarisations. That is summed over the 3 transitions within about 0.03 eV of the lowest.", "Averaged over polarisations, absorption reaches 1 per μm (10⁴ cm⁻¹) at 8.62 eV, which is 0.32 eV above the band gap of 8.30 eV, and 10 per μm at 9.22 eV. At 589 nm (2.10 eV) there is none.", "Up to 16 eV, the mean ε₂ has peaks of 2.7 at 12.4 eV, 1.6 at 14.0 eV and 0.93 at 15.6 eV.", "With the ions held, the mean permittivity is 2.06 in the static limit, for a long-wave index of 1.44. At 589 nm the refractive index is 1.44. The index rises by 0.0042 from 656 to 486 nm, for an Abbe number of 105.5.", "So wide a gap takes little sunlight: a film 500 nm thick would have a limiting efficiency of 0.0%."]}, "run_times": {"this_calculation": ["r²SCAN single point with independent-particle optics, 2 runs (5 atoms, 256 k-points): 2 s (1 k-point for the optics, 14 empty bands) and 5 s (19 empty bands) on 4 vCPUs (AMD EPYC)."]}}